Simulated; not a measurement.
{"material": "amorphous Al₀.₅Ta₀.₅O₁.₄₅N₀.₃₆ on 4H-SiC", "family": "amorphous insulators on GaN and silicon carbide", "design": {"channel": "4H-SiC", "host": "Ta", "guest": "Al", "share": 0.5, "nitrogen": 0.2}, "what": "one periodic stack of amorphous Al₀.₅Ta₀.₅O₁.₄₅N₀.₃₆ and 4H-SiC(0001), with two interfaces", "formula": "Al19Ta19C120H24N16O64Si120", "method": "Quenched from the melt with the learned potential PET-MAD, and partly relaxed in r²SCAN with the channel's inner planes held. The barriers use this stack's line-up, HSE06 edges for the channel, and dielectric-dependent PBE0 edges for the vibrating glass. The channel is two mirrored halves, whose backs are capped with hydrogen and face each other across a gap.", "check_against_measurements": {"summary": "Barriers for holes were compared with 18 photoemission values from three groups, mostly of simple oxides on GaN. A change of insulator within one group's values was 0.63 eV off, against 1.03 eV for predicting no change, but among the metal oxides alone it was hardly better than predicting no change. Barriers for electrons failed the same check (1.6 eV off, no better than no change), and oxynitrides, the interface's own dipole and the other properties are unchecked.", "properties": {"barrier for holes": {"bar": "missed, with an error in a change of 0.63 eV, where 0.5 was allowed and predicting no change gives 1.03", "least_change_taken_as_resolved": "0.65 eV"}}, "failed": {"barrier for electrons": "an error in a change of 1.63 eV, against a bar of 0.50 and 1.60 for predicting no change"}}, "known_limit": "Against 12 measured cases on GaN and SiC, ten of this method's conduction edges were within about 0.8 eV, as often high as low. MgO's was about 3 eV too low, and that of an oxide of Al and Ti 1.5 eV too high. So a change in the barrier for electrons between insulators was no better than predicting none.", "caveats": ["By our own rule, a cell is partly crystallised if its cations' strongest Bragg peak is over half a perfect crystal's. Glassy ones have 0.15 to 0.4 of it, and some lie between.", "The hybrid's gaps of these glasses can miss those of real films by about 2 eV either way. Silica's is 9.9 eV against a measured 8.9 (Afanas'ev and Stesmans, 2000), and MgO's barriers on GaN are 2.3 eV for holes and 0.1 for electrons, against a measured 1.2 and 2.8 (Supardan and colleagues, 2019)."], "against_photoemission": "This very pair wasn't compared. In the check's Al₂O₃ on 4H-SiC, the insulator's conduction edge over the channel's valence edge is 0.82 eV below one group's measured value, and the barrier for holes is 0.71 eV above one group's measured value. In the check's Al₂Hf₂O₇ on 4H-SiC, the insulator's conduction edge over the channel's valence edge is 0.24 eV below one group's measured value, and the barrier for holes is 1.01 eV above one group's measured value. Nitrogen moves the valence edge, and this design may miss by another amount.", "quench_ps": 13.8, "partly_crystallised": false, "strongest_bragg_peak_of_the_cations": 0.205, "barriers_ev": {"electrons": 0.083, "holes": 1.548}, "r2scan_gap_at_one_k_point_ev": 2.305, "largest_force_left_ev_angstrom": 0.15, "structure_from_learned_potential": {"lattice_angstrom": [[9.228, 5.328, 0.0], [-9.228, 5.328, 0.0], [0.0, 0.0, 45.417]], "sites_fractional": [["Si", 0.0057, 0.5028, 0.6024], ["Si", 0.1698, 0.837, 0.6024], ["Si", 0.999, 0.0041, 0.6047], ["Si", 0.173, 0.3387, 0.6035], ["Si", 0.3367, 0.6675, 0.6021], ["Si", 0.338, 0.1688, 0.602], ["Si", 0.5011, 0.4955, 0.6044], ["Si", 0.6654, 0.8332, 0.6039], ["Si", 0.5002, 0.9986, 0.6027], ["Si", 0.67, 0.3345, 0.6032], ["Si", 0.8406, 0.6715, 0.6036], ["Si", 0.8356, 0.1725, 0.6047], ["C", 0.1702, 0.6697, 0.5893], ["C", 0.3352, 0.0016, 0.5889], ["C", 0.1685, 0.1689, 0.5904], ["C", 0.3386, 0.502, 0.5894], ["C", 0.5006, 0.833, 0.5884], ["C", 0.5037, 0.3343, 0.5889], ["C", 0.6683, 0.6654, 0.5909], ["C", 0.8331, 0.0024, 0.5907], ["C", 0.6675, 0.1673, 0.5898], ["C", 0.8379, 0.5021, 0.5895], ["C", 0.0034, 0.8391, 0.5897], ["C", 0.005, 0.3357, 0.5896], ["Si", 0.1672, 0.6672, 0.5477], ["Si", 0.3336, 0.0003, 0.5476], ["Si", 0.1663, 0.1669, 0.5482], ["Si", 0.3346, 0.5004, 0.5478], ["Si", 0.5001, 0.8332, 0.5476], ["Si", 0.5008, 0.3337, 0.5477], ["Si", 0.6665, 0.6661, 0.5486], ["Si", 0.8331, 0.0005, 0.5486], ["Si", 0.6668, 0.1667, 0.5482], ["Si", 0.834, 0.5002, 0.548], ["Si", 0.0003, 0.8346, 0.5481], ["Si", 0.0007, 0.3334, 0.5481], ["C", 0.1667, 0.5, 0.5342], ["C", 0.3333, 0.8333, 0.5342], ["C", 0.1667, 1.0, 0.5342], ["C", 0.3333, 0.3333, 0.5342], ["C", 0.5, 0.6667, 0.5342], ["C", 0.5, 0.1667, 0.5342], ["C", 0.6667, 0.5, 0.5342], ["C", 0.8333, 0.8333, 0.5342], ["C", 0.6667, 1.0, 0.5342], ["C", 0.8333, 0.3333, 0.5342], ["C", 0.0, 0.6667, 0.5342], ["C", 0.0, 0.1667, 0.5342], ["Si", 0.1667, 0.5, 0.4925], ["Si", 0.3333, 0.8333, 0.4925], ["Si", 0.1667, 1.0, 0.4925], ["Si", 0.3333, 0.3333, 0.4925], ["Si", 0.5, 0.6667, 0.4925], ["Si", 0.5, 0.1667, 0.4925], ["Si", 0.6667, 0.5, 0.4925], ["Si", 0.8333, 0.8333, 0.4925], ["Si", 0.6667, 1.0, 0.4925], ["Si", 0.8333, 0.3333, 0.4925], ["Si", 0.0, 0.6667, 0.4925], ["Si", 0.0, 0.1667, 0.4925], ["C", 0.1667, 0.6667, 0.4786], ["C", 0.3333, 0.0, 0.4786], ["C", 0.1667, 0.1667, 0.4786], ["C", 0.3333, 0.5, 0.4786], ["C", 0.5, 0.8333, 0.4786], ["C", 0.5, 0.3333, 0.4786], ["C", 0.6667, 0.6667, 0.4786], ["C", 0.8333, 0.0, 0.4786], ["C", 0.6667, 0.1667, 0.4786], ["C", 0.8333, 0.5, 0.4786], ["C", 0.0, 0.8333, 0.4786], ["C", 0.0, 0.3333, 0.4786], ["Si", 0.1667, 0.6667, 0.4371], ["Si", 0.3333, 0.0, 0.4371], ["Si", 0.1667, 0.1667, 0.4371], ["Si", 0.3333, 0.5, 0.4371], ["Si", 0.5, 0.8333, 0.4371], ["Si", 0.5, 0.3333, 0.4371], ["Si", 0.6667, 0.6667, 0.4371], ["Si", 0.8333, 0.0, 0.4371], ["Si", 0.6667, 0.1667, 0.4371], ["Si", 0.8333, 0.5, 0.4371], ["Si", 0.0, 0.8333, 0.4371], ["Si", 0.0, 0.3333, 0.4371], ["C", 1.0, 0.5, 0.4233], ["C", 0.1667, 0.8333, 0.4233], ["C", 0.0, 0.0, 0.4233], ["C", 0.1667, 0.3333, 0.4233], ["C", 0.3333, 0.6667, 0.4233], ["C", 0.3333, 0.1667, 0.4233], ["C", 0.5, 0.5, 0.4233], ["C", 0.6667, 0.8333, 0.4233], ["C", 0.5, 1.0, 0.4233], ["C", 0.6667, 0.3333, 0.4233], ["C", 0.8333, 0.6667, 0.4233], ["C", 0.8333, 0.1667, 0.4233], ["Si", 1.0, 0.5, 0.3816], ["Si", 0.1667, 0.8333, 0.3816], ["Si", 0.0, 0.0, 0.3816], ["Si", 0.1667, 0.3333, 0.3816], ["Si", 0.3333, 0.6667, 0.3816], ["Si", 0.3333, 0.1667, 0.3816], ["Si", 0.5, 0.5, 0.3816], ["Si", 0.6667, 0.8333, 0.3816], ["Si", 0.5, 1.0, 0.3816], ["Si", 0.6667, 0.3333, 0.3816], ["Si", 0.8333, 0.6667, 0.3816], ["Si", 0.8333, 0.1667, 0.3816], ["C", 0.1667, 0.6667, 0.3677], ["C", 0.3333, 0.0, 0.3677], ["C", 0.1667, 0.1667, 0.3677], ["C", 0.3333, 0.5, 0.3677], ["C", 0.5, 0.8333, 0.3677], ["C", 0.5, 0.3333, 0.3677], ["C", 0.6667, 0.6667, 0.3677], ["C", 0.8333, 0.0, 0.3677], ["C", 0.6667, 0.1667, 0.3677], ["C", 0.8333, 0.5, 0.3677], ["C", 0.0, 0.8333, 0.3677], ["C", 0.0, 0.3333, 0.3677], ["H", 0.1667, 0.6667, 0.3442], ["H", 0.3333, 0.0, 0.3442], ["H", 0.1667, 0.1667, 0.3442], ["H", 0.3333, 0.5, 0.3442], ["H", 0.5, 0.8333, 0.3442], ["H", 0.5, 0.3333, 0.3442], ["H", 0.6667, 0.6667, 0.3442], ["H", 0.8333, 0.0, 0.3442], ["H", 0.6667, 0.1667, 0.3442], ["H", 0.8333, 0.5, 0.3442], ["H", 0.0, 0.8333, 0.3442], ["H", 0.0, 0.3333, 0.3442], ["Si", 0.9972, 0.5005, 0.0011], ["Si", 0.169, 0.8356, 0.9998], ["Si", 0.9978, 0.9996, 0.0002], ["Si", 0.1598, 0.3321, 0.0007], ["Si", 0.3286, 0.6677, 0.0], ["Si", 0.3299, 0.1686, 0.9998], ["Si", 0.4958, 0.5021, 0.0007], ["Si", 0.6597, 0.8314, 0.9999], ["Si", 0.4969, 0.004, 0.9985], ["Si", 0.6623, 0.3295, 0.9979], ["Si", 0.8319, 0.668, 0.0004], ["Si", 0.8344, 0.1649, 0.9969], ["C", 0.1642, 0.667, 0.0142], ["C", 0.3327, 0.0031, 0.0139], ["C", 0.1629, 0.1661, 0.0141], ["C", 0.3288, 0.5009, 0.014], ["C", 0.4957, 0.8354, 0.0131], ["C", 0.4988, 0.3355, 0.0135], ["C", 0.6639, 0.6669, 0.014], ["C", 0.8294, 0.9978, 0.0133], ["C", 0.667, 0.1656, 0.0122], ["C", 0.8286, 0.4988, 0.0128], ["C", 0.0004, 0.8336, 0.0136], ["C", 0.9948, 0.3325, 0.0139], ["Si", 0.1665, 0.6668, 0.0556], ["Si", 0.3335, 0.0008, 0.0553], ["Si", 0.166, 0.1663, 0.0554], ["Si", 0.3325, 0.5002, 0.0555], ["Si", 0.4995, 0.8343, 0.0551], ["Si", 0.5001, 0.3337, 0.0551], ["Si", 0.6663, 0.6666, 0.0555], ["Si", 0.8325, 0.9999, 0.0549], ["Si", 0.6669, 0.1662, 0.0544], ["Si", 0.8318, 0.4993, 0.055], ["Si", 0.0004, 0.8337, 0.0553], ["Si", 0.9986, 0.3327, 0.0553], ["C", 0.1667, 0.5, 0.0692], ["C", 0.3333, 0.8333, 0.0692], ["C", 0.1667, 1.0, 0.0692], ["C", 0.3333, 0.3333, 0.0692], ["C", 0.5, 0.6667, 0.0692], ["C", 0.5, 0.1667, 0.0692], ["C", 0.6667, 0.5, 0.0692], ["C", 0.8333, 0.8333, 0.0692], ["C", 0.6667, 1.0, 0.0692], ["C", 0.8333, 0.3333, 0.0692], ["C", 0.0, 0.6667, 0.0692], ["C", 0.0, 0.1667, 0.0692], ["Si", 0.1667, 0.5, 0.1109], ["Si", 0.3333, 0.8333, 0.1109], ["Si", 0.1667, 1.0, 0.1109], ["Si", 0.3333, 0.3333, 0.1109], ["Si", 0.5, 0.6667, 0.1109], ["Si", 0.5, 0.1667, 0.1109], ["Si", 0.6667, 0.5, 0.1109], ["Si", 0.8333, 0.8333, 0.1109], ["Si", 0.6667, 1.0, 0.1109], ["Si", 0.8333, 0.3333, 0.1109], ["Si", 0.0, 0.6667, 0.1109], ["Si", 0.0, 0.1667, 0.1109], ["C", 0.1667, 0.6667, 0.1248], ["C", 0.3333, 0.0, 0.1248], ["C", 0.1667, 0.1667, 0.1248], ["C", 0.3333, 0.5, 0.1248], ["C", 0.5, 0.8333, 0.1248], ["C", 0.5, 0.3333, 0.1248], ["C", 0.6667, 0.6667, 0.1248], ["C", 0.8333, 0.0, 0.1248], ["C", 0.6667, 0.1667, 0.1248], ["C", 0.8333, 0.5, 0.1248], ["C", 0.0, 0.8333, 0.1248], ["C", 0.0, 0.3333, 0.1248], ["Si", 0.1667, 0.6667, 0.1663], ["Si", 0.3333, 0.0, 0.1663], ["Si", 0.1667, 0.1667, 0.1663], ["Si", 0.3333, 0.5, 0.1663], ["Si", 0.5, 0.8333, 0.1663], ["Si", 0.5, 0.3333, 0.1663], ["Si", 0.6667, 0.6667, 0.1663], ["Si", 0.8333, 0.0, 0.1663], ["Si", 0.6667, 0.1667, 0.1663], ["Si", 0.8333, 0.5, 0.1663], ["Si", 0.0, 0.8333, 0.1663], ["Si", 0.0, 0.3333, 0.1663], ["C", 1.0, 0.5, 0.1801], ["C", 0.1667, 0.8333, 0.1801], ["C", 0.0, 0.0, 0.1801], ["C", 0.1667, 0.3333, 0.1801], ["C", 0.3333, 0.6667, 0.1801], ["C", 0.3333, 0.1667, 0.1801], ["C", 0.5, 0.5, 0.1801], ["C", 0.6667, 0.8333, 0.1801], ["C", 0.5, 1.0, 0.1801], ["C", 0.6667, 0.3333, 0.1801], ["C", 0.8333, 0.6667, 0.1801], ["C", 0.8333, 0.1667, 0.1801], ["Si", 1.0, 0.5, 0.2218], ["Si", 0.1667, 0.8333, 0.2218], ["Si", 0.0, 0.0, 0.2218], ["Si", 0.1667, 0.3333, 0.2218], ["Si", 0.3333, 0.6667, 0.2218], ["Si", 0.3333, 0.1667, 0.2218], ["Si", 0.5, 0.5, 0.2218], ["Si", 0.6667, 0.8333, 0.2218], ["Si", 0.5, 1.0, 0.2218], ["Si", 0.6667, 0.3333, 0.2218], ["Si", 0.8333, 0.6667, 0.2218], ["Si", 0.8333, 0.1667, 0.2218], ["C", 0.1667, 0.6667, 0.2356], ["C", 0.3333, 0.0, 0.2356], ["C", 0.1667, 0.1667, 0.2356], ["C", 0.3333, 0.5, 0.2356], ["C", 0.5, 0.8333, 0.2356], ["C", 0.5, 0.3333, 0.2356], ["C", 0.6667, 0.6667, 0.2356], ["C", 0.8333, 0.0, 0.2356], ["C", 0.6667, 0.1667, 0.2356], ["C", 0.8333, 0.5, 0.2356], ["C", 0.0, 0.8333, 0.2356], ["C", 0.0, 0.3333, 0.2356], ["H", 0.1667, 0.6667, 0.2592], ["H", 0.3333, 0.0, 0.2592], ["H", 0.1667, 0.1667, 0.2592], ["H", 0.3333, 0.5, 0.2592], ["H", 0.5, 0.8333, 0.2592], ["H", 0.5, 0.3333, 0.2592], ["H", 0.6667, 0.6667, 0.2592], ["H", 0.8333, 0.0, 0.2592], ["H", 0.6667, 0.1667, 0.2592], ["H", 0.8333, 0.5, 0.2592], ["H", 0.0, 0.8333, 0.2592], ["H", 0.0, 0.3333, 0.2592], ["O", 0.1693, 0.243, 0.9108], ["O", 0.9018, 0.0974, 0.7876], ["O", 0.2688, 0.8772, 0.8576], ["Ta", 0.4926, 0.741, 0.7766], ["Al", 0.4045, 0.9198, 0.8289], ["Ta", 0.2979, 0.3649, 0.8773], ["O", 0.8049, 0.9278, 0.8427], ["N", 0.1861, 0.6843, 0.6871], ["Ta", 0.3313, 0.8149, 0.7136], ["O", 0.0227, 0.5081, 0.639], ["N", 0.7872, 0.3667, 0.8108], ["O", 0.724, 0.6002, 0.791], ["Al", 0.0231, 0.6925, 0.6696], ["Al", 0.6109, 0.2765, 0.8357], ["N", 0.2002, 0.4263, 0.8517], ["O", 0.3347, 0.68, 0.9634], ["N", 0.8595, 0.5066, 0.6838], ["Ta", 0.8031, 0.7629, 0.8154], ["O", 0.9523, 0.4008, 0.7392], ["N", 0.3394, 0.1852, 0.9622], ["O", 0.8641, 0.2034, 0.8421], ["O", 0.8955, 0.0017, 0.9112], ["O", 0.4936, 0.4646, 0.6412], ["N", 0.6468, 0.8089, 0.9614], ["Al", 0.1829, 0.5352, 0.6633], ["O", 0.3337, 0.4523, 0.6945], ["O", 0.7751, 0.6783, 0.8521], ["Al", 0.4692, 0.6659, 0.9397], ["Al", 0.9808, 0.2825, 0.7146], ["Al", 0.7788, 0.0524, 0.8181], ["O", 0.679, 0.3476, 0.6393], ["O", 0.9919, 0.0153, 0.6408], ["O", 0.6792, 0.8218, 0.7933], ["Ta", 0.3232, 0.8415, 0.9333], ["N", 0.1545, 0.323, 0.9633], ["O", 0.8543, 0.1622, 0.9615], ["Ta", 0.3138, 0.3339, 0.9429], ["Ta", 0.2656, 0.0091, 0.6686], ["Al", 0.6234, 0.735, 0.7047], ["N", 0.199, 0.1163, 0.7793], ["O", 0.6491, 0.3098, 0.9625], ["O", 0.9847, 0.9889, 0.9638], ["Ta", 0.8591, 0.8648, 0.8799], ["O", 0.5456, 0.6686, 0.7406], ["Al", 0.3893, 0.236, 0.7789], ["N", 0.7306, 0.7145, 0.9068], ["O", 0.9825, 0.9126, 0.7517], ["O", 0.9813, 0.3445, 0.9134], ["O", 0.8362, 0.6874, 0.9642], ["O", 0.6812, 0.3819, 0.8664], ["N", 0.0335, 0.6769, 0.7723], ["O", 0.5, 0.8999, 0.7527], ["O", 0.2415, 0.8904, 0.7405], ["Ta", 0.9818, 0.993, 0.6831], ["O", 0.8256, 0.52, 0.9124], ["O", 0.725, 0.4415, 0.7424], ["O", 0.5306, 0.1984, 0.7666], ["Ta", 0.9717, 0.4032, 0.8349], ["O", 0.641, 0.8273, 0.639], ["N", 0.396, 0.9964, 0.6926], ["O", 0.0254, 0.8532, 0.8793], ["O", 0.9795, 0.1159, 0.717], ["Ta", 0.9881, 0.5149, 0.9244], ["Ta", 0.0949, 0.5469, 0.7644], ["O", 0.5087, 0.3347, 0.9165], ["Al", 0.8117, 0.3973, 0.717], ["Ta", 0.3429, 0.472, 0.7359], ["Ta", 0.6447, 0.4908, 0.8929], ["Al", 0.8786, 0.3408, 0.6645], ["O", 0.3451, 0.1738, 0.6383], ["O", 0.5964, 0.0124, 0.8072], ["O", 0.4763, 0.511, 0.9642], ["O", 0.1901, 0.8352, 0.9644], ["O", 0.338, 0.6667, 0.6393], ["Ta", 0.1308, 0.8845, 0.7733], ["Ta", 0.6864, 0.4119, 0.7822], ["O", 0.3283, 0.9515, 0.796], ["O", 0.3847, 0.7427, 0.8164], ["O", 0.8414, 0.1994, 0.6396], ["O", 0.482, 0.0118, 0.9618], ["Al", 0.3502, 0.0616, 0.874], ["O", 0.3956, 0.5425, 0.7901], ["N", 0.8554, 0.677, 0.6412], ["O", 0.7918, 0.8714, 0.693], ["O", 0.3796, 0.5069, 0.9147], ["O", 0.7991, 0.2425, 0.6993], ["O", 0.4567, 0.7982, 0.9171], ["O", 0.3846, 0.0323, 0.9121], ["O", 0.9977, 0.8541, 0.8101], ["Al", 0.4987, 0.0291, 0.7762], ["O", 0.4954, 0.7899, 0.6927], ["O", 0.628, 0.5834, 0.6917], ["N", 0.2876, 0.6333, 0.7464], ["O", 0.4835, 0.9764, 0.6382], ["O", 0.1724, 0.8414, 0.6387], ["Al", 0.1065, 0.7411, 0.8739], ["O", 0.0092, 0.5676, 0.8575], ["Ta", 0.8149, 0.832, 0.9437], ["Al", 0.3187, 0.3335, 0.663], ["Al", 0.4959, 0.8342, 0.6552], ["O", 0.2971, 0.1897, 0.8661], ["O", 0.0533, 0.3789, 0.6822], ["Al", 0.4907, 0.1807, 0.9428], ["O", 0.2003, 0.3646, 0.6396], ["O", 0.1441, 0.3252, 0.745], ["O", 0.2164, 0.16, 0.6825], ["O", 0.9981, 0.5093, 0.9649], ["O", 0.4223, 0.3669, 0.7513], ["O", 0.495, 0.0995, 0.8485], ["O", 0.5108, 0.3256, 0.8095], ["Al", 0.9979, 0.2096, 0.9351], ["Al", 0.2826, 0.5427, 0.8195], ["N", 0.0993, 0.4683, 0.8018], ["Ta", 0.7089, 0.523, 0.6627], ["Ta", 0.0381, 0.1073, 0.7608], ["N", 0.0663, 0.8763, 0.6862], ["O", 0.4975, 0.4864, 0.8671], ["N", 0.1503, 0.6975, 0.9106]]}, "structure_after_r2scan": {"lattice_angstrom": [[9.228, 5.328, 0.0], [-9.228, 5.328, 0.0], [0.0, 0.0, 45.417]], "sites_fractional": [["Si", 0.0049, 0.5006, 0.6024], ["Si", 0.168, 0.8336, 0.6023], ["Si", 0.9989, 0.0022, 0.6045], ["Si", 0.1721, 0.3374, 0.6034], ["Si", 0.3362, 0.6658, 0.602], ["Si", 0.3374, 0.1682, 0.6022], ["Si", 0.5004, 0.4947, 0.6044], ["Si", 0.6658, 0.833, 0.604], ["Si", 0.4985, 0.997, 0.6031], ["Si", 0.6677, 0.3327, 0.6029], ["Si", 0.8396, 0.6695, 0.6038], ["Si", 0.8347, 0.1711, 0.6047], ["C", 0.1694, 0.6676, 0.5892], ["C", 0.334, 0.0004, 0.5893], ["C", 0.168, 0.1679, 0.5905], ["C", 0.3377, 0.5007, 0.5893], ["C", 0.5004, 0.8324, 0.5887], ["C", 0.5023, 0.3331, 0.5888], ["C", 0.6681, 0.6651, 0.5911], ["C", 0.8332, 0.0017, 0.5908], ["C", 0.666, 0.1654, 0.5901], ["C", 0.837, 0.5002, 0.5897], ["C", 0.0025, 0.837, 0.5898], ["C", 0.004, 0.334, 0.5896], ["Si", 0.167, 0.6668, 0.5476], ["Si", 0.3335, 0.0001, 0.5477], ["Si", 0.1664, 0.1667, 0.5483], ["Si", 0.3346, 0.5002, 0.5478], ["Si", 0.5001, 0.8331, 0.5477], ["Si", 0.5005, 0.3334, 0.5477], ["Si", 0.6665, 0.6659, 0.5487], ["Si", 0.8331, 0.0004, 0.5486], ["Si", 0.6664, 0.1661, 0.5483], ["Si", 0.8339, 0.4998, 0.5481], ["Si", 0.0, 0.8341, 0.5481], ["Si", 0.0006, 0.3331, 0.5481], ["C", 0.1667, 0.5, 0.5342], ["C", 0.3333, 0.8333, 0.5342], ["C", 0.1667, 1.0, 0.5342], ["C", 0.3333, 0.3333, 0.5342], ["C", 0.5, 0.6667, 0.5342], ["C", 0.5, 0.1667, 0.5342], ["C", 0.6667, 0.5, 0.5342], ["C", 0.8333, 0.8333, 0.5342], ["C", 0.6667, 1.0, 0.5342], ["C", 0.8333, 0.3333, 0.5342], ["C", 0.0, 0.6667, 0.5342], ["C", 0.0, 0.1667, 0.5342], ["Si", 0.1667, 0.5, 0.4925], ["Si", 0.3333, 0.8333, 0.4925], ["Si", 0.1667, 1.0, 0.4925], ["Si", 0.3333, 0.3333, 0.4925], ["Si", 0.5, 0.6667, 0.4925], ["Si", 0.5, 0.1667, 0.4925], ["Si", 0.6667, 0.5, 0.4925], ["Si", 0.8333, 0.8333, 0.4925], ["Si", 0.6667, 1.0, 0.4925], ["Si", 0.8333, 0.3333, 0.4925], ["Si", 0.0, 0.6667, 0.4925], ["Si", 0.0, 0.1667, 0.4925], ["C", 0.1667, 0.6667, 0.4786], ["C", 0.3333, 0.0, 0.4786], ["C", 0.1667, 0.1667, 0.4786], ["C", 0.3333, 0.5, 0.4786], ["C", 0.5, 0.8333, 0.4786], ["C", 0.5, 0.3333, 0.4786], ["C", 0.6667, 0.6667, 0.4786], ["C", 0.8333, 0.0, 0.4786], ["C", 0.6667, 0.1667, 0.4786], ["C", 0.8333, 0.5, 0.4786], ["C", 0.0, 0.8333, 0.4786], ["C", 0.0, 0.3333, 0.4786], ["Si", 0.1667, 0.6667, 0.4371], ["Si", 0.3333, 0.0, 0.4371], ["Si", 0.1667, 0.1667, 0.4371], ["Si", 0.3333, 0.5, 0.4371], ["Si", 0.5, 0.8333, 0.4371], ["Si", 0.5, 0.3333, 0.4371], ["Si", 0.6667, 0.6667, 0.4371], ["Si", 0.8333, 0.0, 0.4371], ["Si", 0.6667, 0.1667, 0.4371], ["Si", 0.8333, 0.5, 0.4371], ["Si", 0.0, 0.8333, 0.4371], ["Si", 0.0, 0.3333, 0.4371], ["C", 1.0, 0.5, 0.4233], ["C", 0.1667, 0.8333, 0.4233], ["C", 0.0, 0.0, 0.4233], ["C", 0.1667, 0.3333, 0.4233], ["C", 0.3333, 0.6667, 0.4233], ["C", 0.3333, 0.1667, 0.4233], ["C", 0.5, 0.5, 0.4233], ["C", 0.6667, 0.8333, 0.4233], ["C", 0.5, 1.0, 0.4233], ["C", 0.6667, 0.3333, 0.4233], ["C", 0.8333, 0.6667, 0.4233], ["C", 0.8333, 0.1667, 0.4233], ["Si", 1.0, 0.5, 0.3816], ["Si", 0.1667, 0.8333, 0.3816], ["Si", 0.0, 0.0, 0.3816], ["Si", 0.1667, 0.3333, 0.3816], ["Si", 0.3333, 0.6667, 0.3816], ["Si", 0.3333, 0.1667, 0.3816], ["Si", 0.5, 0.5, 0.3816], ["Si", 0.6667, 0.8333, 0.3816], ["Si", 0.5, 1.0, 0.3816], ["Si", 0.6667, 0.3333, 0.3816], ["Si", 0.8333, 0.6667, 0.3816], ["Si", 0.8333, 0.1667, 0.3816], ["C", 0.1667, 0.6667, 0.3677], ["C", 0.3333, 0.0, 0.3677], ["C", 0.1667, 0.1667, 0.3677], ["C", 0.3333, 0.5, 0.3677], ["C", 0.5, 0.8333, 0.3677], ["C", 0.5, 0.3333, 0.3677], ["C", 0.6667, 0.6667, 0.3677], ["C", 0.8333, 0.0, 0.3677], ["C", 0.6667, 0.1667, 0.3677], ["C", 0.8333, 0.5, 0.3677], ["C", 0.0, 0.8333, 0.3677], ["C", 0.0, 0.3333, 0.3677], ["H", 0.1667, 0.6667, 0.3442], ["H", 0.3333, 0.0, 0.3442], ["H", 0.1667, 0.1667, 0.3442], ["H", 0.3333, 0.5, 0.3442], ["H", 0.5, 0.8333, 0.3442], ["H", 0.5, 0.3333, 0.3442], ["H", 0.6667, 0.6667, 0.3442], ["H", 0.8333, 0.0, 0.3442], ["H", 0.6667, 0.1667, 0.3442], ["H", 0.8333, 0.5, 0.3442], ["H", 0.0, 0.8333, 0.3442], ["H", 0.0, 0.3333, 0.3442], ["Si", 0.9977, 0.4997, 0.0012], ["Si", 0.1694, 0.8339, 0.0], ["Si", 0.9979, 0.998, 0.0006], ["Si", 0.1602, 0.3306, 0.0009], ["Si", 0.3295, 0.6669, 0.0004], ["Si", 0.3307, 0.1673, 0.9999], ["Si", 0.4961, 0.5006, 0.0011], ["Si", 0.6606, 0.8299, 0.0002], ["Si", 0.4976, 0.003, 0.999], ["Si", 0.663, 0.3286, 0.9982], ["Si", 0.8321, 0.6666, 0.0009], ["Si", 0.8349, 0.1642, 0.9974], ["C", 0.1645, 0.6658, 0.0142], ["C", 0.3327, 0.0018, 0.014], ["C", 0.1633, 0.1648, 0.0142], ["C", 0.3292, 0.4998, 0.0141], ["C", 0.4966, 0.8347, 0.0132], ["C", 0.4994, 0.3345, 0.0136], ["C", 0.6641, 0.6653, 0.0142], ["C", 0.8299, 0.997, 0.0134], ["C", 0.6676, 0.1649, 0.0124], ["C", 0.8293, 0.4978, 0.0129], ["C", 0.0011, 0.8325, 0.0137], ["C", 0.9956, 0.3321, 0.0139], ["Si", 0.1665, 0.6665, 0.0556], ["Si", 0.3334, 0.0006, 0.0553], ["Si", 0.1661, 0.1659, 0.0555], ["Si", 0.3322, 0.4999, 0.0555], ["Si", 0.4997, 0.8342, 0.0552], ["Si", 0.5002, 0.3336, 0.0551], ["Si", 0.6662, 0.6662, 0.0556], ["Si", 0.8323, 0.9996, 0.0551], ["Si", 0.6671, 0.166, 0.0545], ["Si", 0.8319, 0.499, 0.0551], ["Si", 0.0007, 0.8334, 0.0554], ["Si", 0.9988, 0.3326, 0.0553], ["C", 0.1667, 0.5, 0.0692], ["C", 0.3333, 0.8333, 0.0692], ["C", 0.1667, 1.0, 0.0692], ["C", 0.3333, 0.3333, 0.0692], ["C", 0.5, 0.6667, 0.0692], ["C", 0.5, 0.1667, 0.0692], ["C", 0.6667, 0.5, 0.0692], ["C", 0.8333, 0.8333, 0.0692], ["C", 0.6667, 1.0, 0.0692], ["C", 0.8333, 0.3333, 0.0692], ["C", 0.0, 0.6667, 0.0692], ["C", 0.0, 0.1667, 0.0692], ["Si", 0.1667, 0.5, 0.1109], ["Si", 0.3333, 0.8333, 0.1109], ["Si", 0.1667, 1.0, 0.1109], ["Si", 0.3333, 0.3333, 0.1109], ["Si", 0.5, 0.6667, 0.1109], ["Si", 0.5, 0.1667, 0.1109], ["Si", 0.6667, 0.5, 0.1109], ["Si", 0.8333, 0.8333, 0.1109], ["Si", 0.6667, 1.0, 0.1109], ["Si", 0.8333, 0.3333, 0.1109], ["Si", 0.0, 0.6667, 0.1109], ["Si", 0.0, 0.1667, 0.1109], ["C", 0.1667, 0.6667, 0.1248], ["C", 0.3333, 0.0, 0.1248], ["C", 0.1667, 0.1667, 0.1248], ["C", 0.3333, 0.5, 0.1248], ["C", 0.5, 0.8333, 0.1248], ["C", 0.5, 0.3333, 0.1248], ["C", 0.6667, 0.6667, 0.1248], ["C", 0.8333, 0.0, 0.1248], ["C", 0.6667, 0.1667, 0.1248], ["C", 0.8333, 0.5, 0.1248], ["C", 0.0, 0.8333, 0.1248], ["C", 0.0, 0.3333, 0.1248], ["Si", 0.1667, 0.6667, 0.1663], ["Si", 0.3333, 0.0, 0.1663], ["Si", 0.1667, 0.1667, 0.1663], ["Si", 0.3333, 0.5, 0.1663], ["Si", 0.5, 0.8333, 0.1663], ["Si", 0.5, 0.3333, 0.1663], ["Si", 0.6667, 0.6667, 0.1663], ["Si", 0.8333, 0.0, 0.1663], ["Si", 0.6667, 0.1667, 0.1663], ["Si", 0.8333, 0.5, 0.1663], ["Si", 0.0, 0.8333, 0.1663], ["Si", 0.0, 0.3333, 0.1663], ["C", 1.0, 0.5, 0.1801], ["C", 0.1667, 0.8333, 0.1801], ["C", 0.0, 0.0, 0.1801], ["C", 0.1667, 0.3333, 0.1801], ["C", 0.3333, 0.6667, 0.1801], ["C", 0.3333, 0.1667, 0.1801], ["C", 0.5, 0.5, 0.1801], ["C", 0.6667, 0.8333, 0.1801], ["C", 0.5, 1.0, 0.1801], ["C", 0.6667, 0.3333, 0.1801], ["C", 0.8333, 0.6667, 0.1801], ["C", 0.8333, 0.1667, 0.1801], ["Si", 1.0, 0.5, 0.2218], ["Si", 0.1667, 0.8333, 0.2218], ["Si", 0.0, 0.0, 0.2218], ["Si", 0.1667, 0.3333, 0.2218], ["Si", 0.3333, 0.6667, 0.2218], ["Si", 0.3333, 0.1667, 0.2218], ["Si", 0.5, 0.5, 0.2218], ["Si", 0.6667, 0.8333, 0.2218], ["Si", 0.5, 1.0, 0.2218], ["Si", 0.6667, 0.3333, 0.2218], ["Si", 0.8333, 0.6667, 0.2218], ["Si", 0.8333, 0.1667, 0.2218], ["C", 0.1667, 0.6667, 0.2356], ["C", 0.3333, 0.0, 0.2356], ["C", 0.1667, 0.1667, 0.2356], ["C", 0.3333, 0.5, 0.2356], ["C", 0.5, 0.8333, 0.2356], ["C", 0.5, 0.3333, 0.2356], ["C", 0.6667, 0.6667, 0.2356], ["C", 0.8333, 0.0, 0.2356], ["C", 0.6667, 0.1667, 0.2356], ["C", 0.8333, 0.5, 0.2356], ["C", 0.0, 0.8333, 0.2356], ["C", 0.0, 0.3333, 0.2356], ["H", 0.1667, 0.6667, 0.2592], ["H", 0.3333, 0.0, 0.2592], ["H", 0.1667, 0.1667, 0.2592], ["H", 0.3333, 0.5, 0.2592], ["H", 0.5, 0.8333, 0.2592], ["H", 0.5, 0.3333, 0.2592], ["H", 0.6667, 0.6667, 0.2592], ["H", 0.8333, 0.0, 0.2592], ["H", 0.6667, 0.1667, 0.2592], ["H", 0.8333, 0.5, 0.2592], ["H", 0.0, 0.8333, 0.2592], ["H", 0.0, 0.3333, 0.2592], ["O", 0.1762, 0.2412, 0.9103], ["O", 0.9103, 0.0928, 0.7884], ["O", 0.2752, 0.8723, 0.858], ["Ta", 0.5005, 0.7347, 0.7768], ["Al", 0.4113, 0.9138, 0.8293], ["Ta", 0.3059, 0.3627, 0.8771], ["O", 0.8118, 0.9234, 0.8427], ["N", 0.1874, 0.6752, 0.6868], ["Ta", 0.3306, 0.8043, 0.7134], ["O", 0.025, 0.505, 0.6392], ["N", 0.7978, 0.3623, 0.8107], ["O", 0.7313, 0.592, 0.7926], ["Al", 0.0255, 0.6848, 0.6685], ["Al", 0.6197, 0.2676, 0.8358], ["N", 0.2043, 0.4207, 0.8518], ["O", 0.337, 0.6794, 0.9636], ["N", 0.8614, 0.497, 0.6837], ["Ta", 0.812, 0.7577, 0.8161], ["O", 0.9561, 0.392, 0.7398], ["N", 0.3425, 0.1859, 0.9623], ["O", 0.8678, 0.1989, 0.843], ["O", 0.9014, 0.0047, 0.9115], ["O", 0.4922, 0.4644, 0.641], ["N", 0.6491, 0.8062, 0.9618], ["Al", 0.185, 0.5256, 0.6623], ["O", 0.3375, 0.4394, 0.6945], ["O", 0.7846, 0.6758, 0.8531], ["Al", 0.4709, 0.6625, 0.9401], ["Al", 0.9861, 0.2751, 0.7152], ["Al", 0.7872, 0.0485, 0.8186], ["O", 0.6694, 0.3427, 0.6391], ["O", 0.9941, 0.0091, 0.6408], ["O", 0.6855, 0.8131, 0.7935], ["Ta", 0.3271, 0.8403, 0.9339], ["N", 0.1552, 0.3193, 0.9632], ["O", 0.8557, 0.161, 0.9619], ["Ta", 0.3133, 0.3312, 0.9429], ["Ta", 0.2665, 0.0005, 0.6681], ["Al", 0.6245, 0.7281, 0.7043], ["N", 0.2058, 0.1102, 0.7795], ["O", 0.6503, 0.3084, 0.9628], ["O", 0.9855, 0.988, 0.9641], ["Ta", 0.8679, 0.8658, 0.8804], ["O", 0.5499, 0.6609, 0.7404], ["Al", 0.3966, 0.2274, 0.7787], ["N", 0.7367, 0.7165, 0.9068], ["O", 0.9877, 0.9038, 0.7529], ["O", 0.9844, 0.3398, 0.9133], ["O", 0.836, 0.6857, 0.9647], ["O", 0.6869, 0.3768, 0.8661], ["N", 0.0395, 0.6681, 0.7736], ["O", 0.5056, 0.8918, 0.7531], ["O", 0.2457, 0.88, 0.7413], ["Ta", 0.9843, 0.9856, 0.683], ["O", 0.8312, 0.5194, 0.9122], ["O", 0.7326, 0.4377, 0.7428], ["O", 0.5371, 0.1902, 0.766], ["Ta", 0.9798, 0.3985, 0.8356], ["O", 0.644, 0.8302, 0.6392], ["N", 0.3927, 0.9882, 0.6935], ["O", 0.0334, 0.8513, 0.8807], ["O", 0.9826, 0.1072, 0.7177], ["Ta", 0.9913, 0.5106, 0.9244], ["Ta", 0.1, 0.5377, 0.7648], ["O", 0.5168, 0.3369, 0.916], ["Al", 0.8169, 0.3908, 0.7174], ["Ta", 0.3492, 0.4644, 0.7356], ["Ta", 0.6522, 0.4897, 0.8918], ["Al", 0.8843, 0.3353, 0.6655], ["O", 0.3439, 0.1744, 0.6388], ["O", 0.605, 0.0089, 0.8076], ["O", 0.4753, 0.5087, 0.9644], ["O", 0.1915, 0.8335, 0.9645], ["O", 0.3393, 0.6633, 0.6392], ["Ta", 0.1359, 0.8764, 0.7739], ["Ta", 0.6939, 0.4052, 0.7826], ["O", 0.3358, 0.9464, 0.7964], ["O", 0.3921, 0.7371, 0.8165], ["O", 0.84, 0.1973, 0.6397], ["O", 0.4839, 0.0109, 0.9623], ["Al", 0.3564, 0.0571, 0.874], ["O", 0.4011, 0.536, 0.7899], ["N", 0.8552, 0.6706, 0.6415], ["O", 0.7948, 0.8645, 0.6937], ["O", 0.3819, 0.5048, 0.9145], ["O", 0.8041, 0.2352, 0.7001], ["O", 0.4601, 0.7959, 0.9176], ["O", 0.3887, 0.0312, 0.9124], ["O", 0.0072, 0.8466, 0.8113], ["Al", 0.5057, 0.0219, 0.7764], ["O", 0.4965, 0.7838, 0.6925], ["O", 0.6306, 0.5765, 0.6919], ["N", 0.2918, 0.6245, 0.7464], ["O", 0.4763, 0.9713, 0.6388], ["O", 0.1686, 0.8299, 0.6388], ["Al", 0.112, 0.7377, 0.8743], ["O", 0.0164, 0.5632, 0.858], ["Ta", 0.8169, 0.8303, 0.9441], ["Al", 0.3184, 0.3238, 0.6619], ["Al", 0.4954, 0.83, 0.6549], ["O", 0.3071, 0.188, 0.866], ["O", 0.0574, 0.3737, 0.6829], ["Al", 0.4935, 0.18, 0.9429], ["O", 0.1997, 0.3629, 0.6397], ["O", 0.1497, 0.3185, 0.7452], ["O", 0.2141, 0.1498, 0.6828], ["O", 0.9999, 0.508, 0.9649], ["O", 0.4282, 0.3606, 0.7519], ["O", 0.5025, 0.0924, 0.8492], ["O", 0.5189, 0.3148, 0.8095], ["Al", 0.9957, 0.2024, 0.935], ["Al", 0.2899, 0.5369, 0.8195], ["N", 0.1071, 0.4621, 0.8023], ["Ta", 0.711, 0.5157, 0.6628], ["Ta", 0.0437, 0.1, 0.761], ["N", 0.0679, 0.8677, 0.6862], ["O", 0.5047, 0.4882, 0.8667], ["N", 0.1556, 0.6939, 0.9112]]}, "definitions": "The barrier for holes is the channel's valence edge less the insulator's, and that for electrons is the insulator's conduction edge less the channel's. By our own rule, the glass's valence edge passes over one filled level for every 20 anions, which in oxides usually puts it 0.2 to 0.7 eV under the highest, and with nitrogen can put it further. Its conduction edge passes over up to as many empty levels that are spread over fewer than ten atoms.", "run_times": ["r²SCAN and HSE06 on the channel's crystal (8 atoms): 8 s on 16 vCPUs (Intel Xeon).", "melt, quench and vibrations of the glass with PET-MAD, 6 runs (107 atoms): 2,196 to 2,547 s each on 4 vCPUs (AMD EPYC).", "r²SCAN relaxation of the glass in the DFT code, 6 runs (107 atoms): 166 to 390 s each on 16 vCPUs (AMD EPYC, Intel Xeon).", "levels of the glass in the DFT code, once with HSE06 and twice with dielectric-dependent PBE0, 6 runs (107 atoms): 155 to 775 s each on 16 vCPUs (AMD EPYC, Intel Xeon).", "melt and quench of the insulator on the channel with PET-MAD, 10 runs (286 atoms): 1,105 to 1,803 s each on 16 vCPUs (AMD EPYC).", "r²SCAN relaxation of the stack in the DFT code, 10 runs (382 atoms): 246 to 665 s each on 16 vCPUs (Intel Xeon)."]}